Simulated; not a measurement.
{"formula": "Co5Si", "space_group": "Pmmn", "property": "surface energy and work function", "of": {"face": "(0 1 0)", "termination": "half a plane of CoSi, with 2 Co at 1.24 Å beneath it as cut"}, "method": {"name": "r²SCAN on a slab", "program": "dft", "known_error": "In our r²SCAN tests on four faces of Fe and Ni, work functions were 0.25 to 1.0 eV too low, and Fe's mean surface energy matched measurement; other magnets' are untested."}, "notes": ["The slab was started in the crystal's magnetic order, and no other was tried at the face.", "The surface stress is rough: in our test on one face of a metal, it went from 0.8 to 1.9 N/m with the mesh and the thickness.", "The moments are sizes, for each element's outermost atoms, however deep those lie. Each is within a sphere whose radius is about 0.4 of its atom's shortest bond, so a change in that bond at the face changes the value by that alone.", "The cut leaves half of one plane on each side, and a face that ends in a whole plane can have very different values.", "The cut breaks 39.9 Co–Co (2.46 to 2.51 Å) and 28.5 Co–Si (2.46 to 2.51 Å) bonds per nm², for the two new faces together.", "The slab is bare and stoichiometric. A learned potential (PET-OMat) chose its cut and starting positions, from which r²SCAN relaxed it. A reconstruction may have been missed, and no other thickness was tried.", "The remaining notes are on the crystal's structure and ground state.", "r²SCAN puts the magnetic metals Cr, Fe and Co too low in energy beside many of their compounds, so one that has been made can seem unstable, most of all where that element is among its competing phases.", "r²SCAN can give a metal moments that are too large, or that the real one lacks, and can choose the wrong order."], "values": {"surface_energy_J_per_m2": 2.25, "work_function_eV": 4.74, "tensile_surface_stress_averaged_over_directions_N_per_m": 2.6, "outer_atoms_move_out_from_slab_middle_A": {"Co": -0.15, "Si": -0.17}, "moment_within_spheres_of_topmost_atoms_μB": {"Co": 1.89}, "their_moment_within_spheres_in_the_crystal_μB": {"Co": 1.7}}, "structure": {"origin_choice": 2, "cell": {"a": 3.558, "b": 7.406, "c": 4.933}, "sites": [["Co", "2a", 0.25, 0.25, 0.135], ["Co", "4e", 0.25, 0.5825, 0.1193], ["Co", "4e", 0.25, 0.5823, 0.6229], ["Si", "2a", 0.25, 0.25, 0.6328]], "relaxed_in": "r²SCAN", "starting_structure": "a calculated one from the Alexandria database", "slab": {"atoms": 48, "thickness_A": 14.8, "surface_cell": {"a": 4.93, "b": 7.12, "gamma": 90.0}}}, "ground_state": {"method": "r²SCAN", "program": "dft", "energy_above_hull_meV_per_atom": 72, "magnetic_order": "ferromagnetic"}, "notes_on_the_results": {"notes": ["Another cut of this face gives 2.22 J/m², as the mean of its two sides."]}, "run_times": {"this_property": ["The learned potential PET-OMat, first guess at the structure, which DFT may not use (12 atoms): 7 s on 4 vCPUs (Intel Xeon).", "The learned potential PET-OMat, screening and relaxations of candidate slabs, 3 runs (at most 96 atoms): from 26 s (1 face) to 4.0 min (15 faces) on 16 vCPUs (AMD EPYC), summing to 5.3 min.", "r²SCAN relaxation in a fixed cell, 3 runs (spin-polarised, cell with vacuum): from 3.7 min (72 atoms, 24 k-points, 6 steps) to 5.7 min (24 atoms, 88 k-points, 7 steps) on 16 vCPUs, summing to 13 min.", "r²SCAN relaxation in a fixed cell (72 atoms, 25 k-points, spin-polarised, cell with vacuum, 6 steps): 14 s on one H100 GPU.", "r²SCAN single point, 6 runs (spin-polarised): from 50 s (12 atoms, 1,584 k-points) to 5.1 min (72 atoms, 56 k-points, cell with vacuum) on 16 vCPUs, summing to 18 min.", "r²SCAN single point, 2 runs (12 atoms, spin-polarised): 4.0 min (1,760 k-points) and 5.2 min (1,792 k-points) on 4 vCPUs (Intel Xeon 6975P-C).", "Together these used 10 vCPU-hours and 14 s of an H100.", "These runs were for 4 cuts of its faces together."]}}